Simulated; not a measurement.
{"formula": "Ba3AgF7", "space_group": "Cmcm", "property": "orbital make-up of the electronic states", "method": {"name": "r²SCAN, with Löwdin's projections of the states", "program": "our DFT code", "known_error": "In our tests on 61 crystals, our DFT code and VASP agreed within 0.05 eV on a centre and 1 point on a share nine times in ten, but another choice of orbitals often changes a share by 10 to 60% of itself, and typically moves a centre by 0.1 eV, or by 0.3 for an early metal's d and 0.7 for a metal's p."}, "notes": ["Our DFT code projects the states on free atoms' orbitals, made orthogonal by Löwdin's method, and our own script averages over energy, so counts and shares are approximate.", "A shell's centre is the mean energy of the middle 80% of its filled states, over all its element's atoms, and its marks are the means around their 10% and 90% points. Its count includes its share of the bonds, so a formally empty shell has one too.", "What a shell has below the lowest energy that is counted, as in the 2s bands of N, O and F, is left out, so its count can be short.", "Energies are from the valence-band top, and states are counted down to −12 eV, or −17 for Ba 5p. A shell may have gaps between its marks, so its centre is a mean and needn't be a level. Weight in a distant band can pull a mark far out, and the centre too.", "The shares of the highest filled and the lowest empty state are means over any states that are degenerate with them. Those within 0.3 eV can differ, since a flatter band nearby can outweigh that state.", "The empty d shell of Ba is projected on for the shares, and not for the counts.", "The d shell of Ba is wide enough to take in part of the neighbours' states, so its weight in the filled states can be too high.", "These states are calculated without spin–orbit coupling, which would split Ba 5p.", "The remaining notes are on the crystal's structure and ground state.", "r²SCAN puts Cu's and Ag's filled d levels too high, so such a compound's gap is typically 1 to 2 eV too narrow, and can close."], "caution": "Some of these results are doubtful; see the notes after them.", "structure": {"cell": {"a": 12.986, "b": 7.383, "c": 8.133}, "sites": [["Ag", "4a", 0, 0, 0], ["Ba", "4b", 0, 0.5, 0], ["Ba", "8g", 0.2041, 0.1261, 0.25], ["F", "4c", 0, 0.156, 0.25], ["F", "8g", 0.1248, 0.4539, 0.25], ["F", "16h", 0.1472, 0.1992, 0.5616]], "relaxed_in": "r²SCAN", "starting_structure": "a calculated one from the Alexandria database"}, "values": {"filled_shells": {"Ag 4d": {"electrons_per_atom": 9.9, "centre_eV": -1.35, "lower_mark_eV": -3.6, "upper_mark_eV": -0.3}, "Ba 5p": {"electrons_per_atom": 5.9, "centre_eV": -10.97, "lower_mark_eV": -11.4, "upper_mark_eV": -9.7}, "F 2p": {"electrons_per_atom": 5.8, "centre_eV": -3.37, "lower_mark_eV": -4.3, "upper_mark_eV": -2.5}}, "shares_within_0.3_eV_of_the_valence_band_top_percent": {"Ag 4d": 70, "F 2p": 27, "Ba 5d": 1, "the rest": 1}, "shares_within_0.3_eV_of_the_conduction_band_bottom_percent": {"Ba 5d": 12, "F 2p": 9, "the rest": 78}, "shares_of_the_highest_filled_state_percent": {"Ag 4d": 68, "F 2p": 29, "Ba 5d": 1, "the rest": 1}, "shares_of_the_lowest_empty_state_percent": {"Ba 5d": 11, "F 2p": 7, "the rest": 81}}, "ground_state": {"method": "r²SCAN", "program": "our DFT code", "energy_above_hull_meV_per_atom": 79, "magnetic_order": "none"}, "notes_on_the_results": {"notes": ["The highest energy at which Ba 5p holds most of the states is −10.54 eV, and the next band begins 5.55 eV above that.", "The rest of the states lies in shells that aren't named, such as most elements' outer s, or in no orbital, as between the atoms. At the conduction-band bottom it is so large that the named shells are a poor description. Most metals' empty p shells aren't projected on, so their neighbours' counts and shares take in part of that weight.", "The remaining notes are on the crystal's structure and ground state.", "The crystal's relaxation moved far from the starting structure."]}, "run_times": {"this_property": ["Our DFT code, r²SCAN single point with density of states, 2 runs (22 atoms, 48 k-points, 567-point k-mesh for the density of states): 36 s each on 16 vCPUs (AMD EPYC).", "Of these, the runs added for the analysis of the shells (methods run: r²SCAN) used 9.6 vCPU-minutes.", "Of these, the runs added for the analysis of the band edges (methods run: r²SCAN) used 9.6 vCPU-minutes.", "A calculation may also rest on runs that weren't added for it."]}}